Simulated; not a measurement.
{"formula": "LiPdGa2", "space_group": "Fm-3m", "property": "plasma frequency and Fermi velocity", "method": {"name": "r²SCAN", "program": "The DFT code and BoltzTraP2 26.3.1", "known_error": "In our tests on 28 metals, its plasma frequencies missed the measured ones by 13% in the median and were mostly too high, most of all in the magnets Fe and FeSn, at 1.7 and 2.6 times the measured."}, "notes": ["BoltzTraP2 interpolated the bands from 120 irreducible k-points. The sums over the Fermi surface are at 300 K, without spin–orbit coupling. The plasma frequency is Drude's, unscreened. All electrons are taken to have one mean free path λ, which isn't calculated. Correlations that make electrons heavier are left out."], "structure": {"cell": {"a": 6.107}, "sites": [["Li", "4a", 0, 0, 0], ["Pd", "4b", 0.5, 0.5, 0.5], ["Ga", "8c", 0.25, 0.25, 0.25]], "relaxed_in": "r²SCAN", "starting_structure": "a measured one from the Crystallography Open Database"}, "values": {"plasma_frequency_eV": 7.32, "rms_fermi_velocity_1e5_m_per_s": 12.1, "resistivity_times_mean_free_path_1e-16_ohm_m2": 11.4}, "ground_state": {"method": "r²SCAN", "program": "dft", "energy_above_hull_meV_per_atom": 8, "magnetic_order": "none"}, "notes_on_the_results": {"notes": ["On their own k-mesh, these sums have 0.20 states per eV and atom at the Fermi level."]}, "run_times": {"this_property": ["r²SCAN single point with band energies, 3 runs (4 atoms, 9×9×9 k-mesh): from 5 s (bands at 56 k-points) to 12 s (bands at 320 k-points) on 4 vCPUs (AMD EPYC), summing to 23 s.", "BoltzTraP2, band interpolation and Boltzmann transport, 2 runs (4 atoms, 4 bands): 11 s (56 irreducible k-points) and 13 s (120 irreducible k-points) on 4 vCPUs (AMD EPYC).", "Together these used 3.1 vCPU-minutes."]}}